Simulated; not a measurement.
{"formula": "Cs2TiTeS2", "space_group": "Cmcm", "property": "orbital make-up of the electronic states", "method": {"name": "r²SCAN+rVV10, with Löwdin's projections of the states", "program": "our DFT code", "known_error": "In our tests on 61 crystals, our DFT code and VASP agreed within 0.05 eV on a centre and 1 point on a share nine times in ten, but another choice of orbitals often changes a share by 10 to 60% of itself, and typically moves a centre by 0.1 eV, or by 0.3 for an early metal's d and 0.7 for a metal's p."}, "notes": ["Our DFT code projects the states on free atoms' orbitals, made orthogonal by Löwdin's method, and our own script averages over energy, so counts and shares are approximate.", "A shell's centre is the mean energy of the middle 80% of its filled states, over all its element's atoms, and its marks are the means around their 10% and 90% points. Its count includes its share of the bonds, so a formally empty shell has one too.", "Energies are from the valence-band top, and states are counted down to −17 eV. A shell may have gaps between its marks, so its centre is a mean and needn't be a level. Weight in a distant band can pull a mark far out, and the centre too.", "The shares of the highest filled and the lowest empty state are means over any states that are degenerate with them. Those within 0.3 eV can differ, since a flatter band nearby can outweigh that state.", "The rest of the states lies in shells that aren't named, such as most elements' outer s, or in no orbital, as between the atoms. Most metals' empty p shells aren't projected on, so their neighbours' counts and shares take in part of that weight.", "The empty d shell of Cs isn't projected on, so the other atoms' shares take in part of that weight.", "These states are calculated without spin–orbit coupling, which would split Cs 5p and Te 5p.", "The remaining notes are on the crystal's structure and ground state.", "The gap in r²SCAN+rVV10 is typically 20 to 30% too narrow, by our tests."], "structure": {"cell": {"a": 12.417, "b": 9.73, "c": 6.61}, "sites": [["Cs", "8g", 0.1665, 0.1804, 0.25], ["Ti", "4c", 0, 0.5656, 0.25], ["Te", "4c", 0, 0.8337, 0.25], ["S", "8e", 0.3708, 0, 0]], "relaxed_in": "r²SCAN+rVV10", "starting_structure": "a calculated one, made by putting other elements into a structure from the Materials Project or the Crystallography Open Database and relaxing it with the learned potential PET-OMat"}, "values": {"filled_shells": {"Cs 5p": {"electrons_per_atom": 6.0, "centre_eV": -8.13, "lower_mark_eV": -8.5, "upper_mark_eV": -7.9}, "Ti 3d": {"electrons_per_atom": 2.6, "centre_eV": -2.18, "lower_mark_eV": null, "upper_mark_eV": -0.9}, "Te 5s": {"electrons_per_atom": 1.8, "centre_eV": -9.71, "lower_mark_eV": -9.9, "upper_mark_eV": -8.6}, "Te 5p": {"electrons_per_atom": 4.9, "centre_eV": -0.98, "lower_mark_eV": -2.0, "upper_mark_eV": -0.3}, "S 3p": {"electrons_per_atom": 4.9, "centre_eV": -2.2, "lower_mark_eV": -3.6, "upper_mark_eV": -0.7}}, "shares_within_0.3_eV_of_the_valence_band_top_percent": {"Te 5p": 73, "S 3p": 21, "Ti 3d": 3, "the rest": 4}, "shares_within_0.3_eV_of_the_conduction_band_bottom_percent": {"Ti 3d": 81, "S 3p": 9, "Te 5p": 2, "the rest": 8}, "shares_of_the_highest_filled_state_percent": {"Te 5p": 76, "S 3p": 21, "Ti 3d": 1, "the rest": 2}, "shares_of_the_lowest_empty_state_percent": {"Ti 3d": 84, "S 3p": 5, "Te 5p": 1, "Te 5s": 1, "the rest": 9}}, "ground_state": {"method": "r²SCAN+rVV10", "program": "our DFT code", "energy_above_hull_meV_per_atom": 0, "magnetic_order": "none"}, "notes_on_the_results": {"notes": ["Part of Ti 3d lies far down, among the s bands, which pull its lower mark down to −6.3 eV, so that isn't given as a value.", "The highest energy at which Cs 5p holds most of the states is −7.80 eV, and the next band begins 3.60 eV above that."]}, "run_times": {"this_property": ["Our DFT code, r²SCAN+rVV10 single point with density of states (12 atoms, 4×4×4 k-mesh, 576-point k-mesh for the density of states): 41 s on 16 vCPUs (Intel Xeon)."]}}